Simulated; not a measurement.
{"formula": "CuH", "space_group": "P6_3mc", "property": "orbital make-up of the electronic states", "method": {"name": "r²SCAN, with Löwdin's projections of the states", "program": "our DFT code", "known_error": "In our tests on 61 crystals, our DFT code and VASP agreed within 0.05 eV on a centre and 1 point on a share nine times in ten, but another choice of orbitals often changes a share by 10 to 60% of itself, and typically moves a centre by 0.1 eV, or by 0.3 for an early metal's d and 0.7 for a metal's p."}, "notes": ["Our DFT code projects the states on free atoms' orbitals, made orthogonal by Löwdin's method, and our own script averages over energy, so counts and shares are approximate.", "A shell's centre is the mean energy of the middle 80% of its filled states, over all its element's atoms, and its marks are the means around their 10% and 90% points. Its count includes its share of the bonds, so a formally empty shell has one too.", "Energies are from the valence-band top, and states are counted down to −12 eV. A shell may have gaps between its marks, so its centre is a mean and needn't be a level. Weight in a distant band can pull a mark far out, and the centre too.", "The shares of the highest filled and the lowest empty state are means over any states that are degenerate with them. Those within 0.3 eV can differ, since a flatter band nearby can outweigh that state."], "caution": "Some of these results are doubtful; see the notes after them.", "values": {"filled_shells": {"Cu 3d": {"electrons_per_atom": 9.8, "centre_eV": -3.25, "lower_mark_eV": -4.9, "upper_mark_eV": -2.2}, "H 1s": {"electrons_per_atom": 1.4, "centre_eV": -7.03, "lower_mark_eV": -9.7, "upper_mark_eV": -1.2}}, "shares_within_0.3_eV_of_the_valence_band_top_percent": {"Cu 3d": 52, "H 1s": 41, "the rest": 7}, "shares_within_0.3_eV_of_the_conduction_band_bottom_percent": {"Cu 3d": 22, "H 1s": 3, "the rest": 75}, "shares_of_the_highest_filled_state_percent": {"Cu 3d": 51, "H 1s": 45, "the rest": 4}, "shares_of_the_lowest_empty_state_percent": {"Cu 3d": 26, "H 1s": 1, "the rest": 73}}, "structure": {"cell": {"a": 2.83, "c": 4.539}, "sites": [["Cu", "2b", "1/3", "2/3", 0], ["H", "2b", "1/3", "2/3", 0.3802]], "relaxed_in": "r²SCAN", "starting_structure": "a measured one from the Crystallography Open Database"}, "ground_state": {"method": "r²SCAN", "program": "our DFT code", "energy_above_hull_meV_per_atom": 116, "magnetic_order": "none"}, "notes_on_the_results": {"notes": ["The rest of the states lies in shells that aren't named, such as most elements' outer s, or in no orbital, as between the atoms. At the conduction-band bottom it is so large that the named shells are a poor description. Most metals' empty p shells aren't projected on, so their neighbours' counts and shares take in part of that weight.", "The remaining notes are on the crystal's structure and ground state.", "Its volume ends 6% smaller than in the measured structure from which it began, which is beyond the usual error.", "Learned potentials relaxed some other structures of this formula and put them higher, and DFT didn't calculate them, so one may still be lower.", "At its size, the gap in r²SCAN is typically 20 to 40% too narrow, by our tests, and can be under half the real one."]}, "run_times": {"this_property": ["Our DFT code, r²SCAN single point with density of states (4 atoms, 1,008 k-points, 6,348-point k-mesh for the density of states): 12 s on 4 vCPUs (AMD EPYC)."]}}